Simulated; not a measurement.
{"formula": "CuAt", "space_group": "I4/m", "property": "band gap under pressure", "method": {"name": "r²SCAN+rVV10, from cells of slightly less and more volume with the shape and atoms relaxed, at 0 K", "program": "dft", "known_error": "In our tests of r²SCAN on nine mostly stiff crystals without moments, the gap's dE/d ln V was on average 1.0 eV from the measured one and its dE/dP 7 meV per GPa, though a soft crystal's error per GPa can be many times that."}, "notes": ["Its molecules, chains or layers are only weakly bound to one another, so the modulus, and any slope per GPa, is rough.", "The remaining notes are on the crystal's structure and ground state.", "Nearly all the compounds of At from which the hull is built are copies of like elements' compounds, so a missing competing phase is likelier than usual.", "Spin–orbit coupling, left out unless a result names it, is strong in At. In our r²SCAN tests it raised four astatides' formation energies by 0.2 eV per At atom, lowered KAtF₄'s by as much, and narrowed the astatides' gaps by up to 0.9 eV.", "The ground state's two gaps alone don't show whether spin–orbit coupling has inverted the bands.", "With spin–orbit coupling a gap in r²SCAN+rVV10 is usually too narrow, unless the bands are inverted, so it needn't be nearer the real one than the gap without."], "caution": "Some of these results are doubtful; see the notes after them.", "structure": {"cell": {"a": 10.978, "c": 4.129}, "sites": [["Cu", "8h", 0.0651, 0.4096, 0], ["At", "8h", 0.249, 0.5736, 0]], "relaxed_in": "r²SCAN+rVV10", "starting_structure": "a guess, made by putting other elements into another crystal's structure, with its cell estimated from like compounds, by learned potentials and a fit to DFT's volumes"}, "values": {"gap_slope_with_pressure_meV_per_GPa": -3.1, "gap_slope_with_log_volume_eV": 0.04, "least_direct_gap_slope_with_log_volume_eV": 1.1, "hydrostatic_bulk_modulus_GPa": 14.4}, "ground_state": {"method": "r²SCAN+rVV10", "program": "dft", "energy_above_hull_meV_per_atom": 4, "band_gap_eV": 0.54, "band_gap_with_spin_orbit_eV": 0.32, "magnetic_order": "none"}, "notes_on_the_results": {"notes": ["With 2% less and more volume (steps of 0.02 in ln V), and the shape and atoms relaxed, the pressure changes by +0.31 and −0.26 GPa, which is a bulk modulus of 14.4 GPa. Each 1% of volume changes a by 0.42% and c by 0.15%.", "The r²SCAN+rVV10 gap changes by +1 meV when squeezed and by +2 meV when stretched, so dE/d ln V is 0.04 eV and dE/dP is −3.1 meV per GPa. The two sides differ, so that slope is rough.", "The least direct gap changes by −21 meV when squeezed and by +22 meV when stretched, so its dE/d ln V is 1.10 eV and its dE/dP is −76.3 meV per GPa.", "Its elastic constants didn't settle whether the structure is mechanically stable, and these results are for it with its symmetry kept.", "A slope of under 1 eV in the volume is within the method's error, so even its sign is unsure.", "Spin–orbit coupling may invert the bands, and these values, which leave it out, could then be far off.", "The remaining notes are on the crystal's structure and ground state.", "At its size, the gap in r²SCAN+rVV10 is typically 20 to 40% too narrow, by our tests, and can be under half the real one."]}, "run_times": {"this_property": ["r²SCAN+rVV10 relaxation in a fixed cell, 5 runs (8 atoms, 160 k-points): from 14 s (1 step) to 76 s (5 steps) on 16 vCPUs (Intel Xeon), summing to 3.5 min.", "r²SCAN+rVV10 single point with band energies, 3 runs (8 atoms, bands at 38 k-points): from 47 s (80 k-points) to 53 s (96 k-points) on 4 vCPUs (Intel Xeon), summing to 2.5 min.", "Together these used 66 vCPU-minutes."]}}